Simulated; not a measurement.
{"formula": "La2O2(SO4)", "space_group": "C2/c", "property": "relaxed structure and ground state", "method": {"name": "LAK", "program": "VASP 6.6.1", "in_general": "The crystal is relaxed with density functional theory in VASP, a plane-wave PAW code, using LAK, a meta-GGA functional, with spin. DFT starts from a learned potential's guess (PET-MAD or PET-OMat) where that lies near the starting structure, and from the starting structure too where the guess goes far. A few collinear magnetic orders are tried wherever a moment survives, and the relaxation keeps the starting symmetry unless such an order lowers it. All this is at 0 K, for perfectly ordered crystals, without zero-point energy, spin–orbit coupling, a Hubbard U or long-range dispersion forces. VASP gives the energies, forces and stresses, and our own optimiser moves the atoms and the cell, with the stress corrected for the finite cutoff."}, "structure": {"cell": {"a": 14.503, "b": 4.315, "c": 8.447, "beta": 107.05}, "sites": [["La", "8f", 0.167, 0.0049, 0.0835], ["S", "4e", 0, 0.4416, 0.25], ["O", "8f", 0.001, 0.2395, 0.3932], ["O", "8f", 0.0881, 0.3671, 0.7927], ["O", "8f", 0.2475, 0.4873, 0.6237]], "relaxed_in": "LAK", "starting_structure": "a calculated one from the Materials Project", "before_relaxation": {"space_group": "C2/c", "cell": {"a": 14.371, "b": 4.28, "c": 8.373, "beta": 107.07}, "sites": [["La", "8f", 0.1673, 0.0059, 0.0836], ["S", "4e", 0, 0.442, 0.25], ["O", "8f", 0.0009, 0.2387, 0.3939], ["O", "8f", 0.0887, 0.3661, 0.7932], ["O", "8f", 0.2473, 0.4868, 0.6236]]}}, "values": {"volume_Å3_per_atom": 14.04, "density_g_per_cm3": 5.33, "formation_energy_eV_per_atom": -2.992, "band_gap_eV": 5.37, "least_direct_gap_eV": 5.56, "magnetic_order": "none"}, "notes_on_the_results": {"notes": ["Relaxed La₂O₂(SO₄): space group C2/c, 18 atoms in the primitive cell, 14.04 Å³ per atom, 5.33 g/cm³", "Neighbours: La has 8 O at 2.40 to 2.86 Å [1 more O at 3.44 Å]. S has 4 O (2 at 1.47 and 2 at 1.49 Å). O1 has 1 S at 1.49 Å and 2 La at 2.69 and 2.70 Å. O2 has 1 S at 1.47 Å and 2 La at 2.85 and 2.86 Å. O3 has 4 La (1 at 2.40, 2 at 2.42 and 1 at 2.46 Å). The shortest La–La distance is 3.77 Å.", "Formation energy: −2.992 eV per atom, from double hcp La (space group P6_3/mmc, antiferromagnetic in LAK, unlike the real metal), orthorhombic S₈ (space group Fddd) and O₂ molecules.", "Magnetism: no moments survive from a start with parallel spins.", "Band gap (LAK): 5.37 eV, indirect, from a point near k = (0.62, 0.29, −0.41) to Γ. The least direct gap is 5.56 eV, at a point near k = (0.45, 0.34, −0.18). Here k is in the reciprocal axes of the conventional cell."]}, "run_times": {"this_calculation": ["VASP, LAK single point (18 atoms, 24 k-points, spin-polarised, light settings): 6.9 min on 4 vCPUs (AMD EPYC).", "VASP, LAK single point (18 atoms, 96 k-points): 4.9 min on 16 vCPUs (AMD EPYC).", "The learned potential PET-OMat, finite-difference Hessian to precondition DFT's relaxation (18 atoms): 9 s on 4 vCPUs (AMD EPYC).", "VASP, LAK relaxation (18 atoms, 24 k-points, 3 steps): 4.9 min on 16 vCPUs (AMD EPYC).", "VASP, LAK single point with band energies (18 atoms, 36 k-points, bands at 149 k-points): 18 min on 16 vCPUs (AMD EPYC).", "Together these used 7.9 vCPU-hours."]}}